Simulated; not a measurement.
{"formula": "VCoB2", "space_group": "Pnma", "property": "plasma frequency and Fermi velocity", "method": {"name": "r²SCAN", "program": "The DFT code and BoltzTraP2 26.3.1", "known_error": "In our tests on 28 metals, its plasma frequencies missed the measured ones by 13% in the median and were mostly too high, most of all in the magnets Fe and FeSn, at 1.7 and 2.6 times the measured."}, "notes": ["BoltzTraP2 interpolated the bands from 1728 irreducible k-points. The sums over the Fermi surface are at 300 K, without spin–orbit coupling. The plasma frequency is Drude's, unscreened. All electrons are taken to have one mean free path λ, which isn't calculated. Correlations that make electrons heavier are left out.", "The remaining notes are on the crystal's structure and ground state.", "r²SCAN puts the magnetic metals Cr, Fe and Co too low in energy beside many of their compounds, so one that has been made can seem unstable, most of all where that element is among its competing phases."], "values": {"plasma_frequency_eV": 2.1, "rms_fermi_velocity_1e5_m_per_s": 1.57, "resistivity_times_mean_free_path_1e-16_ohm_m2": 19.1, "lowest_plasma_frequency_eV": 1.77, "highest_plasma_frequency_eV": 2.33, "resistivity_times_mean_free_path_along_best_axis_1e-16_ohm_m2": 15.7, "resistivity_times_mean_free_path_along_worst_axis_1e-16_ohm_m2": 27.0}, "structure": {"cell": {"a": 5.733, "b": 3.027, "c": 7.822}, "sites": [["V", "4c", 0.1331, 0.25, 0.1283], ["Co", "4c", 0.487, 0.25, 0.8845], ["B", "4c", 0.1529, 0.25, 0.8325], ["B", "4c", 0.2413, 0.25, 0.4256]], "relaxed_in": "r²SCAN", "starting_structure": "a calculated one from the Alexandria database"}, "ground_state": {"method": "r²SCAN", "program": "dft", "energy_above_hull_meV_per_atom": 111, "magnetic_order": "none"}, "notes_on_the_results": {"notes": ["The plasma frequency is 2.33 eV along b, 2.15 along c and 1.77 along a, with a root mean square of 2.10. On their own k-mesh, these sums have 0.58 states per eV and atom at the Fermi level.", "The resistivity times λ is 15.7 × 10⁻¹⁶ Ω m² along b, 17.7 along c and 27.0 along a, with a harmonic mean of 19.1."]}, "run_times": {"this_property": ["r²SCAN single point with band energies, 8 runs (16 atoms, 360 k-points): from 9 s (bands at 256 k-points) to 34 s (bands at 320 k-points) on 16 vCPUs, summing to 2.8 min.", "BoltzTraP2, band interpolation and Boltzmann transport, 4 runs (16 atoms, 8 bands): from 4 s (105 irreducible k-points) to 20 s (1,728 irreducible k-points) on 4 vCPUs (AMD EPYC), summing to 33 s.", "Together these used 47 vCPU-minutes."]}}